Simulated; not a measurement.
{"formula": "Sr8Bi3AsI4", "space_group": "R-3m", "property": "orbital make-up of the electronic states", "method": {"name": "r²SCAN+rVV10, with Löwdin's projections of the states", "program": "our DFT code", "known_error": "In our tests on 61 crystals, our DFT code and VASP agreed within 0.05 eV on a centre and 1 point on a share nine times in ten, but another choice of orbitals often changes a share by 10 to 60% of itself, and typically moves a centre by 0.1 eV, or by 0.3 for an early metal's d and 0.7 for a metal's p."}, "notes": ["Our DFT code projects the states on free atoms' orbitals, made orthogonal by Löwdin's method, and our own script averages over energy, so counts and shares are approximate.", "A shell's centre is the mean energy of the middle 80% of its filled states, over all its element's atoms, and its marks are the means around their 10% and 90% points. Its count includes its share of the bonds, so a formally empty shell has one too.", "Energies are from the valence-band top, and states are counted down to −17 eV. A shell may have gaps between its marks, so its centre is a mean and needn't be a level. Weight in a distant band can pull a mark far out, and the centre too.", "The shares of the highest filled and the lowest empty state are means over any states that are degenerate with them. Those within 0.3 eV can differ, since a flatter band nearby can outweigh that state.", "The rest of the states lies in shells that aren't named, such as most elements' outer s, or in no orbital, as between the atoms. Most metals' empty p shells aren't projected on, so their neighbours' counts and shares take in part of that weight.", "The empty d shell of Sr is projected on for the shares, and not for the counts.", "The d shell of Sr is wide enough to take in part of the neighbours' states, so its weight in the filled states can be too high.", "These states are calculated without spin–orbit coupling, which would split Bi 6p and I 5p, and could mix or swap the make-up of the band edges.", "The remaining notes are on the crystal's structure and ground state.", "The ground state's two gaps alone don't show whether spin–orbit coupling has inverted the bands.", "Without spin–orbit coupling, the gap in r²SCAN+rVV10 of a compound of Pb, Bi or Po can be far wider than the real one, as it is in PbTe and Bi₂Te₃.", "With spin–orbit coupling a gap in r²SCAN+rVV10 is usually too narrow, unless the bands are inverted, so it needn't be nearer the real one than the gap without."], "structure": {"cell": {"a": 9.624, "c": 23.384}, "sites": [["Sr", "6c", 0, 0, 0.2388], ["Sr", "18h", 0.1605, 0.8395, 0.57], ["Bi", "9d", 0.5, 0, 0.5], ["As", "3b", 0, 0, 0.5], ["I", "3a", 0, 0, 0], ["I", "9e", 0.5, 0, 0]], "relaxed_in": "r²SCAN+rVV10", "starting_structure": "a calculated one from the Alexandria database"}, "values": {"filled_shells": {"Bi 6s": {"electrons_per_atom": 1.8, "centre_eV": -9.45, "lower_mark_eV": -9.6, "upper_mark_eV": -9.3}, "Bi 6p": {"electrons_per_atom": 5.0, "centre_eV": -0.8, "lower_mark_eV": -1.6, "upper_mark_eV": -0.2}, "As 4s": {"electrons_per_atom": 1.8, "centre_eV": -9.19, "lower_mark_eV": -9.2, "upper_mark_eV": -9.2}, "As 4p": {"electrons_per_atom": 5.0, "centre_eV": -1.11, "lower_mark_eV": -1.6, "upper_mark_eV": -0.5}, "I 5p": {"electrons_per_atom": 5.7, "centre_eV": -4.21, "lower_mark_eV": -4.7, "upper_mark_eV": -3.6}}, "shares_within_0.3_eV_of_the_valence_band_top_percent": {"Bi 6p": 65, "Sr 4d": 31, "I 5p": 1, "As 4p": 1, "the rest": 2}, "shares_within_0.3_eV_of_the_conduction_band_bottom_percent": {"Sr 4d": 90, "Bi 6p": 1, "I 5p": 1, "the rest": 8}, "shares_of_the_highest_filled_state_percent": {"Bi 6p": 67, "Sr 4d": 28, "I 5p": 3, "As 4p": 1, "the rest": 1}, "shares_of_the_lowest_empty_state_percent": {"Sr 4d": 88, "the rest": 11}}, "ground_state": {"method": "r²SCAN+rVV10", "program": "our DFT code", "energy_above_hull_meV_per_atom": 20, "magnetic_order": "none"}, "run_times": {"this_property": ["Our DFT code, r²SCAN+rVV10 single point with density of states, 2 runs (16 atoms, 4×4×4 k-mesh, 7×7×7 k-mesh for the density of states): 58 to 79 s each on 16 vCPUs (Intel Xeon).", "Of these, the runs added for the analysis of the shells (methods run: r²SCAN+rVV10) used 21 vCPU-minutes.", "Of these, the runs added for the analysis of the band edges (methods run: r²SCAN+rVV10) used 15 vCPU-minutes.", "A calculation may also rest on runs that weren't added for it."]}}